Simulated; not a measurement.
{"formula": "SrCa2F7", "space_group": "C2/m", "property": "magnetic ordering temperature, exchange couplings and magnons", "method": {"name": "r²SCAN fit to collinear orders' energies, with a classical Monte Carlo", "program": "The DFT code and UppASD 6.0.2", "known_error": "Our tests had too few crystals with such spins to give its error."}, "notes": ["These values belong to the calculated collinear order, which may well not be the real one, and another order would have others.", "The couplings are from the energies of collinear orders, with the relaxed crystal held. 16 runs were made, in cells of up to 40 atoms. The k-meshes have 18 to 36 points.", "The Curie–Weiss temperature is much rougher than an ordering temperature, and can have the wrong sign where couplings compete.", "A coupling's neighbours are the number of such pairs that an atom of its first site has, on average.", "With the same couplings, quantum spins S would have mean-field and Curie–Weiss temperatures (S + 1)/S times as large as these classical ones.", "An element's sites are numbered as they come in the structure.", "The remaining notes are on the crystal's structure and ground state.", "Where the moments lie on non-metals, the gap in r²SCAN can be far narrower than a hybrid functional's.", "r²SCAN can choose the wrong magnetic order, or give one to a crystal that really has none."], "caution": "Some of these results are doubtful; see the notes after them.", "structure": {"cell": {"a": 6.816, "b": 3.944, "c": 10.935, "beta": 93.51}, "sites": [["Sr", "2a", 0, 0, 0], ["Ca", "4i", 0.3635, 0, 0.2996], ["F", "2d", 0, 0.5, 0.5], ["F", "4i", 0.022, 0, 0.2304], ["F", "4i", 0.2908, 0, 0.6395], ["F", "4i", 0.3418, 0, 0.084]], "relaxed_in": "r²SCAN", "starting_structure": "a calculated one from the Alexandria database"}, "values": {"neel_temperature_K": 0.78, "mean_field_temperature_K": 1.8, "curie_weiss_temperature_K": -1.7, "model_keeps_the_order": true, "magnon_bandwidth_meV": 0.99, "fastest_magnon_speed_km_per_s": 0.51, "mean_spins_with_what_they_induce_μB": {"F1": 1.0}, "chief_couplings": [{"pair": "F1–F1", "distance_Å": 3.94, "neighbours": 4, "spins": "opposed", "J_meV": -0.11}, {"pair": "F1–F1", "distance_Å": 3.94, "neighbours": 2, "spins": "parallel", "J_meV": 0.0}, {"pair": "F1–F1", "distance_Å": 6.82, "neighbours": 2, "spins": "parallel", "J_meV": 0.01}]}, "ground_state": {"method": "r²SCAN", "program": "dft", "energy_above_hull_meV_per_atom": 70, "magnetic_order": "antiferromagnetic", "kind_of_order_is_decided_in_this_method": false}, "notes_on_the_results": {"notes": ["No d or f shell in it has a moment of over 0.25 μB, so the model takes the atoms with the largest moments for its spins. Such moments needn't act as rigid spins, so its temperatures may be far off.", "They are fitted to E = −Σ J e·e over pairs of unit vectors, so a positive J favours parallel spins. There are 5 couplings, out to 10.9 Å, which take in those of longer bonds. Of the couplings, 2 are too small to tell from none, and taken as none. The fit has no separate term for 2 bonds within that reach, the shortest at 6.83 Å, so their couplings are either missing or taken in by others. The fit misses the energies by 0.00 meV per spin, where those energies span 0.46 meV per spin.", "All of one atom's couplings add up to: F1 +0.47 meV. In such a sum each counts as positive where it favours this order. In the model, parallel spins lie 0.45 meV per spin above this order, with the structure held.", "In the model this order is stable against every small turn, so no spiral, canting or other order lies lower.", "In one direction its order has next to no stiffness, since its layers or chains are hardly coupled or since couplings cancel, and a lone layer or chain of such spins never quite orders. So the Monte Carlo's figure is only an estimate: the temperature at which the order spreads across the finite sample that was simulated, or across one of its layers. Whether and where the real crystal orders would depend on its anisotropy and on quantum fluctuations, which are left out.", "The magnons are from linear spin-wave theory without anisotropy. The long waves' speed in the slowest direction couldn't be settled.", "The remaining notes are on the crystal's structure and ground state.", "The crystal's relaxation began in space group R-3m with 10 atoms in the primitive cell, and didn't keep that symmetry.", "The magnetic order is undecided, since the lowest states are too close to rank with confidence.", "The gap depends on the order: in r²SCAN and on the same k-points, another state, with a net moment of 1.0 μB per formula unit, has a gap that is 0.16 eV narrower.", "Against the structure on which the magnetic orders were first compared, the lowest one's relaxation strains the crystal by up to 8.3% and shifts atoms by up to 0.55 Å."]}, "run_times": {"this_property": ["r²SCAN single point, 2 runs (20 atoms, 36 k-points, spin-polarised): 9 to 10 s each on 4 vCPUs (AMD EPYC).", "r²SCAN single point, 14 runs (40 atoms, spin-polarised): from 9 s (18 k-points) to 20 s (25 k-points) on 16 vCPUs, summing to 3.2 min.", "UppASD, classical Heisenberg Monte Carlo temperature scan with the model's ground state and spin waves (2 spins and 8 couplings per cell, supercells of some thousands of spins): 37 s on 16 vCPUs (AMD EPYC).", "Together these used 63 vCPU-minutes."]}}